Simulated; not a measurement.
{"formula": "V2NiPd6", "space_group": "Fmmm", "property": "magnetocrystalline anisotropy and orbital moments", "method": {"name": "r²SCAN with spin–orbit coupling, in the projected form, by second variation, summed by tetrahedra", "program": "dft", "known_error": "On 20 ferromagnetic metals in our tests, given their measured structures and orders, it had the measured easy direction for 16 and the anisotropy constant within a factor of two for 10, but another order can reverse its sign. r²SCAN has no unique form for spins that can tilt. On 60 random magnets with small cells, in the DFT code but with smearing, older PAW data and coarser k-meshes, the spin–orbit part in its multicollinear form, which we trust less, differed from the projected form's by a median of 21%, and had the other sign for 6. In the projected form, second variation came within 10% of self-consistent runs for 56 of the 58 of those that had both."}, "notes": ["The anisotropy is for 0 K, and includes the dipolar energy. We haven't tested the orbital moments against measurements.", "An element's sites are numbered as they come in the structure.", "The remaining notes are on the crystal's structure and ground state.", "r²SCAN can give a metal moments that are too large, or that the real one lacks, and can choose the wrong order."], "caution": "Some of these results are doubtful; see the notes after them.", "structure": {"cell": {"a": 3.894, "b": 11.24, "c": 11.597}, "sites": [["V", "8i", 0, 0, 0.3418], ["Ni", "4a", 0, 0, 0], ["Pd", "8h", 0, 0.3402, 0], ["Pd", "16m", 0, 0.1553, 0.1674]], "relaxed_in": "r²SCAN", "starting_structure": "a calculated one from the Alexandria database"}, "values": {"anisotropy_constant_MJ_per_m3": 0.13, "anisotropy_energy_meV_per_magnetic_atom": 0.05, "easy_axis": "b", "direction_is_clear_of_the_k_point_error": false, "spin_magnetisation_T": 0.25, "orbital_moments_μB": {"spins along b": {"V": 0.014, "Ni": 0.039, "Pd1": 0.015, "Pd2": -0.008}, "spins along a": {"V": 0.022, "Ni": 0.048, "Pd1": 0.01, "Pd2": -0.007}}}, "ground_state": {"method": "r²SCAN", "program": "dft", "energy_above_hull_meV_per_atom": 9, "magnetic_order": "ferrimagnetic", "kind_of_order_is_decided_in_this_method": false}, "notes_on_the_results": {"notes": ["Spin–orbit coupling is added to the collinear state by second variation. In r²SCAN the spin moments within atomic spheres are V 1.34, Ni −0.36, Pd1 −0.04 μB. The magnetic atoms are taken to be those of V.", "The easiest direction comes out as b. Spins along a cost 0.050 meV per magnetic atom more, and along c, the hardest, 0.051. The barrier between the first two is K = 0.127 MJ/m³, to within about 0.066 from the k-points and how they are summed. K is too near its error, so which direction is easier isn't settled.", "In meV per magnetic atom, the energy along a less that along b is made of +0.043 from spin–orbit coupling in second variation with smearing, +0.015 from removing the smearing and −0.008 from the dipolar fields between the atoms (without a sample's shape). Half the change in each element's spin–orbit energy is V −0.025, Ni +0.000, Pd +0.066. That splits what two elements cause together equally between them, and would add up to the first part if second order were exact.", "Orbital moments are means over a site's atoms, projected on orthogonalised (Löwdin) atomic orbitals, in second variation, and positive where parallel to the atom's spin.", "The anisotropy field 2|K|/M would be 1.29 T and the hardness 1.62, but no field, magnetic hardness or energy product is given as a value, since K's sign isn't settled.", "The dipolar part is summed over the spin density of the run without spin–orbit coupling. It leaves out each atom's field on itself, taking an atom to be all the points that lie nearest to it. With touching spheres as the atoms, it would be −0.009 meV per magnetic atom, in place of −0.008.", "In its projected form, r²SCAN sees the spin density only along the direction that is being tested, so a tilt of the spins away from that direction has no exchange field.", "The finest k-mesh has 3,000 points. The directions' energies are summed on it by tetrahedra, which have no smearing but converge more slowly with the k-mesh. The density, the spin and orbital moments and the elements' shares have a Gaussian smearing of 0.1 eV. The PAW data and the cutoff, of 528 eV, are the defaults of the DFT code.", "The remaining notes are on the crystal's structure and ground state.", "The magnetic order is undecided, since the lowest states are too close to rank with confidence."]}, "run_times": {"this_property": ["r²SCAN single point (9 atoms, 375 k-points, spin-polarised): 71 s on 4 vCPUs (Intel Xeon).", "NumPy and SciPy, dipolar sum over the spin density: 9 s on 4 vCPUs (Intel Xeon).", "r²SCAN single point with force-theorem magnetic anisotropy, continued from the converged state (9 atoms, 375 k-points, 3,000-point k-mesh for the non-self-consistent bands, spin-polarised): 11 min on 4 vCPUs (Intel Xeon).", "Together these used 51 vCPU-minutes."]}}